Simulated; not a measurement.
{"formula": "BiMgIn2O6", "space_group": "R3", "property": "refractive index and optical absorption", "method": {"name": "r²SCAN by independent particles, moved to HSE06's gap, without excitons, local fields, phonons or spin–orbit coupling", "program": "dft", "known_error": "We have no test on magnets, and in our tests on 54 other crystals with direct gaps over 1.2 eV, it missed the refractive index measured below the gap by 3% on average."}, "notes": ["The onsets share the error of HSE06's gap. We have no test on such magnets, and in our tests on 44 magnetic insulators of 3d metals HSE06 missed the measured gap by 0.7 eV on average.", "The remaining notes are on the crystal's structure and ground state.", "The gap of an oxide of Zn, Cd, In or tetravalent Sn in r²SCAN is often half the real one.", "r²SCAN can choose the wrong magnetic order, or give one to a crystal that really has none."], "caution": "Some of these results are doubtful; see the notes after them.", "structure": {"cell": {"a": 5.525, "c": 14.548}, "sites": [["Bi", "3a", 0, 0, 0], ["Mg", "3a", 0, 0, 0.4959], ["In", "3a", 0, 0, 0.2808], ["In", "3a", 0, 0, 0.7862], ["O", "9b", 0.0132, 0.2927, 0.392], ["O", "9b", 0.0357, 0.6729, 0.5567]], "relaxed_in": "r²SCAN", "starting_structure": "a calculated one from the Alexandria database"}, "values": {"refractive_index_at_long_wavelengths": 2.42, "electronic_permittivity": 5.88, "refractive_index_at_589_nm": 2.19, "refractive_index_at_589_nm_by_polarisation": {"across c": 2.32, "along c": 1.88}, "birefringence_at_long_wavelengths": 0.232, "birefringence_at_589_nm": 0.439, "abbe_number": null, "onset_of_direct_absorption_at_1_per_μm_eV": 1.17, "onset_above_band_gap_eV": 0.39, "onset_of_direct_absorption_at_10_per_μm_eV": 1.21, "direct_absorption_at_589_nm_per_μm": 0, "efficiency_of_an_ideal_solar_cell_0.5_μm_thick_by_direct_absorption_percent": 12.2}, "ground_state": {"method": "r²SCAN", "program": "dft", "energy_above_hull_meV_per_atom": 82, "magnetic_order": "antiferromagnetic"}, "notes_on_the_results": {"notes": ["Every transition is moved up by 0.66 eV, which makes the least direct gap 1.17 eV, as in HSE06. The band gap in HSE06 is 0.78 eV, and without phonons nothing is absorbed between the two.", "The transition across r²SCAN's least direct gap is weak: its Kane energy 2|p|²/m is 0.65 eV, as a mean over polarisations (0.00 across c and 2.0 along c). No transition at that point up to 3.0 eV higher has a mean Kane energy of 1 eV. But absorption is strong just above that gap, so the transition across the least direct gap doesn't describe the edge.", "The polarisations' onsets lie close together: their spread, from where one reaches 1 per μm to where all do, is 0.07 eV.", "Up to 8 eV, the mean ε₂, smoothed by 0.1 eV, has 5 peaks, of which the lowest in energy and the most prominent are 7.2 at 1.3 eV, 3.0 at 3.0 eV, 3.1 at 4.2 eV and 4.1 at 6.1 eV.", "The mean index rises by 0.4749 from 656 to 486 nm, for an Abbe number of 2.5, which doesn't count, since the crystal absorbs at or near those wavelengths.", "Sunlight (AM1.5G) offers 55.9 mA/cm² above the band gap of 0.78 eV, of which a film 500 nm thick on a mirror, with no reflection at its front, absorbs 27.8 by direct transitions. With only the radiative loss of a perfect absorber with that gap, a film's efficiency would be 12.2%. With so indirect a gap a real film also absorbs with a phonon's help, as silicon does, and could be far more efficient. That is as uncertain as the absorption near the edge.", "The shift exceeds the gap that it corrects, so the strength of the absorption near the edge is uncertain. Where that absorption is strong, the index is uncertain too, even at long wavelengths. In a magnet one shift for all transitions is crude, and those within an ion's own shell, which colour many such crystals, are missing. If p, d or f levels of Bi form a band edge, spin–orbit coupling mixes them, which can brighten a weak or forbidden transition, though not one that parity forbids.", "The remaining notes are on the crystal's structure and ground state.", "By the formula's charges, its Bi has a partly filled s shell, so in the real crystal those ions may split into two valences, and have no moments. In our tests the lowest forms of BaBiO₃, SrBiO₃ and BiO₂ had two Bi sites and no moments."]}, "run_times": {"this_property": ["HSE06 single point with band energies (20 atoms, 32 k-points, bands at 1 k-point, spin-polarised): 49 s on 16 vCPUs (AMD EPYC).", "r²SCAN single point with independent-particle optics (20 atoms, 392 k-points, 144 bands, k·p interpolation between the k-points, spin-polarised): 1.9 min on 16 vCPUs (AMD EPYC).", "r²SCAN single point with independent-particle optics (20 atoms, 392 k-points, 1 k-point for the optics, 26 empty bands, spin-polarised): 85 s on 16 vCPUs (AMD EPYC).", "Together these used 65 vCPU-minutes."]}}